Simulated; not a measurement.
{"material": "amorphous GeO₂", "defect": "Ru in place of Ge", "method": "These results are calculated by density functional theory, in the hybrid HSE06 unless a key names another functional. The film is modelled by 6 periodic cells, with no surface, which were chosen from 11 for a low energy and a wide gap. First the learned potential PET-MAD-S 1.6 quenched them from the melt at about 60 K/ps, with springs to keep hot anions from pairing. r²SCAN then aged each by keeping whichever of over 100 local disturbances lowered it, and r²SCAN+rVV10 relaxed it to zero stress. Plain r²SCAN then relaxed its atoms once more. Each site is a random Ge atom of a cell. The film only relaxes about the defect, and isn't melted or annealed with it, so an impurity that was there during growth may be bonded otherwise. Our plane-wave PAW DFT code relaxed each charge at fixed volume and spin, first in r²SCAN (500 eV) from distorted starts and from the neighbouring charges' structures, and then in HSE06 (450 eV) from the best of those, at the k-point (¼, ¼, ¼), with Γ too for the band edges. Spin–orbit coupling and zero-point motion are left out. Charged cells have Kumagai and Oba's correction, and vertical levels that of Gake et al., both in our own code, with the film's dielectric constants from perturbation theory in r²SCAN, at Γ in one to three of its cells.", "known_error": "In our tests, mostly on vacancies, H and main-group guests in oxides and nitrides, a site's thermodynamic level in HSE06 moved by 0.05 eV in VASP at the same structures (root mean square), by 0.2 in a cell four times as large, and by 0.2 with 60% more starts, which moved a mean of six sites by 0.1. Most hardly moved, and a few by 1 eV or more. Those starts moved HSE06's vertical levels by 0.4 eV, and formation energies in both HSE06 and r²SCAN by 0.2, apart from two sites in Si₃N₄. Where we compared them, HSE06's gaps of such cells lay from about 1.5 eV under measured ones (SiO₂ and AlN) to about 1 over (Nb₂O₅), so whether a level near an edge is in a real film's gap isn't settled.", "check_against_measurements": "In HSE06, eleven vertical levels in amorphous oxides were 0.9 eV from measured absorption, photoemission and detrapping energies (root mean square), which misses our bar of 0.6, though an absorption also has the attraction that these leave out. The error in a change was 1.2 eV, against 2.1 for predicting none. HSE06's thermodynamic levels in two silicate glasses failed against redox potentials in melts: under 80% of pairs were in order, and changes were worse than predicting none. A melt compensates each charge and these cells don't, and the errors follow the defect's charge, by about 1 eV for each unit.", "definitions": "A level is the Fermi level at which two relaxed charges are equal in energy, whatever barrier lies between them. A vertical level keeps the atoms of its first charge, and has no attraction between electron and hole. Each method's edges are its own highest filled and lowest empty levels of the same cell with nothing added. They can be tail states, and they and the film's own traps can lie on the miscoordinated atoms that a fast quench leaves. U is the level at which a charge gains an electron less that at which it loses one. It is given only at sites where every carrier is on or beside the defect, and the spin on the Ru changes in both steps with no bond between anions made or broken, so its mean needn't be the difference of the mean levels. A carrier counts as spread if under about half of it lies in a sphere of 15 atoms' volume. So small a cell can't hold a shallow, hydrogen-like state. A state with no unpaired electron is spin-restricted. Each method has its own state of each charge, which is the lowest that it found, except that one with a spread carrier has to be 0.7 eV lower to count, and one with a carrier trapped elsewhere 0.5 eV. Charges that weren't tried can be lower, as the film itself can trap further carriers. A bond is any contact within 0.45 Å of the covalent radii's sum that no third atom bridges at over 80°. Formation energies have the Fermi level at the method's own valence edge, and exchange atoms with hcp Ru and Ge. They leave out what the glass itself gained, where undoing the defect shows a gain. If the Ru held all the change, its formal valence would be the charge plus 4. An atom's spin or share is that in its Voronoi cell.", "charges_tried": ["+2", "+1", "0", "−1", "−2"], "site": "2 of 6", "place_angstrom": [9.55, 2.2, 9.81], "bonds_of_the_Ge_that_was_there_in_r2scan": "O at 1.74, O at 1.74, O at 1.74, O at 1.75 Å", "the_host_cells_atoms_by_number_of_bonds_in_r2scan": {"Ge": {"4": 36}, "O": {"2": 72}}, "structure_before_relaxing_made_from_the_r2scan_host": {"lattice_angstrom": [[11.994, -0.055, -0.457], [-0.064, 13.009, -0.021], [-0.457, 0.013, 11.754]], "positions_angstrom": {"Ge1": [7.3, 2.34, 7.74], "Ge2": [1.09, 11.44, 0.11], "Ge3": [5.47, 3.15, 1.85], "Ge4": [3.83, 7.28, 7.82], "Ge5": [9.53, 8.63, 2.75], "Ge6": [8.11, 8.25, 7.25], "Ge7": [3.83, 7.45, 4.79], "Ge8": [6.72, 4.62, 4.1], "Ge9": [0.98, 6.2, 7.11], "Ge10": [3.81, 0.71, 3.23], "Ge11": [1.48, 1.6, 10.77], "Ge12": [1.47, 12.85, 5.11], "Ge13": [7.43, 9.04, 10.18], "Ge14": [3.12, 9.73, 11.31], "Ge15": [3.67, 4.79, 3.41], "Ge16": [11.74, 3.31, 0.39], "Ge17": [9.01, 2.86, 5.45], "Ge18": [10.55, 12.72, -0.31], "Ge19": [7.4, 6.18, 11.47], "Ge20": [8.37, 11.04, 0.94], "Ge21": [4.8, 7.33, 10.65], "Ge22": [1.98, 1.33, 7.74], "Ge23": [4.63, 1.23, 11.28], "Ge24": [10.37, 5.74, 1.64], "Ge25": [10.98, 8.35, 5.73], "Ge26": [3.99, 10.48, 8.29], "Ge27": [5.05, 0.28, 8.36], "Ge28": [11.16, 3.31, 3.51], "Ge29": [7.72, 5.34, 8.5], "Ge30": [1.89, 3.65, 5.6], "Ge31": [5.19, 11.58, 1.57], "Ge32": [1.78, 9.92, 6.02], "Ge33": [0.87, 13.34, 2.28], "Ge34": [10.55, 4.41, 7.74], "Ge35": [6.94, 7.78, 4.35], "O36": [7.86, 2.24, 9.4], "O37": [2.5, 1.13, 2.12], "O38": [5.7, 6.48, 11.89], "O39": [-1.41, 2.97, 9.07], "O40": [10.24, 8.97, 4.3], "O41": [6.8, 4.12, 2.42], "O42": [7.4, 3.29, 4.96], "O43": [4.49, 12.12, 3.08], "O44": [7.03, 4.07, 7.52], "O45": [4.67, 12.85, 0.51], "O46": [6.0, 2.44, 0.37], "O47": [1.86, 9.96, -0.32], "O48": [9.89, 4.22, 6.12], "O49": [8.22, 7.65, 10.91], "O50": [9.85, 2.27, 4.05], "O51": [0.22, 9.52, 6.7], "O52": [3.33, 0.41, 8.34], "O53": [7.82, 8.27, 2.91], "O54": [1.02, 1.81, 9.09], "O55": [7.39, 8.74, 5.74], "O56": [11.37, 11.22, -0.68], "O57": [2.59, 8.61, 5.21], "O58": [0.21, 3.27, 5.37], "O59": [2.58, 3.56, 4.01], "O60": [3.15, 2.06, 10.89], "O61": [9.46, 5.46, 8.6], "O62": [4.46, 10.11, 1.01], "O63": [5.26, 8.08, 3.99], "O64": [5.27, 11.62, 7.91], "O65": [11.98, 2.78, 2.06], "O66": [4.09, 4.27, 1.8], "O67": [0.99, 0.32, 6.7], "O68": [3.06, 6.42, 3.59], "O69": [5.6, 0.65, 9.97], "O70": [11.61, 5.08, 0.57], "O71": [0.65, 2.89, 11.63], "O72": [2.58, 10.77, 7.31], "O73": [4.51, 8.89, 7.85], "O74": [4.41, 6.71, 6.28], "O75": [2.59, 2.71, 6.87], "O76": [0.31, 13.44, 3.92], "O77": [5.04, 4.74, 4.51], "O78": [6.9, 11.31, 1.81], "O79": [9.74, 2.93, 11.39], "O80": [2.06, 7.32, 7.94], "O81": [3.62, 10.73, 9.97], "O82": [7.93, 9.41, 8.55], "O83": [9.83, 8.08, 7.01], "O84": [5.72, 8.79, 10.31], "O85": [9.55, 10.11, 1.82], "O86": [4.5, 6.4, 9.18], "O87": [2.08, 5.3, 6.12], "O88": [3.26, 7.99, 11.12], "O89": [7.21, 6.86, 7.81], "O90": [7.19, 5.08, 10.13], "O91": [11.65, 13.74, 0.64], "O92": [10.46, 4.89, 3.18], "O93": [1.53, 11.14, 4.8], "O94": [1.25, 11.67, 1.85], "O95": [-2.0, 0.58, 10.39], "O96": [11.81, 6.82, 5.54], "O97": [8.61, 1.74, 6.73], "O98": [5.07, 1.9, 3.04], "O99": [8.75, 5.49, 1.02], "O100": [12.15, 5.08, 7.77], "O101": [1.73, 12.87, -0.7], "O102": [9.11, 12.6, 0.67], "O103": [3.1, 0.61, 4.83], "O104": [7.48, 6.12, 4.56], "O105": [7.74, 10.5, 11.05], "O106": [5.89, 1.41, 7.34], "O107": [10.54, 7.45, 1.95], "Ru108": [9.55, 2.2, 9.81]}}, "gap_in_hse06_ev": 5.3, "gap_in_r2scan_ev": 4.03, "levels": [{"charges": "+2/+1", "above_valence_edge_in_hse06_ev": 1.04, "below_conduction_edge_in_hse06_ev": 4.27, "above_valence_edge_in_r2scan_ev": 0.47}, {"charges": "+1/0", "above_valence_edge_in_hse06_ev": 2.35, "below_conduction_edge_in_hse06_ev": 2.96, "above_valence_edge_in_r2scan_ev": 1.63}, {"charges": "0/−1", "above_valence_edge_in_hse06_ev": 4.19, "below_conduction_edge_in_hse06_ev": 1.11, "above_valence_edge_in_r2scan_ev": 3.41}, {"charges": "−1/−2", "above_valence_edge_in_hse06_ev": 5.84, "below_conduction_edge_in_hse06_ev": -0.53, "above_valence_edge_in_r2scan_ev": 4.76, "notes_on_hse06": ["Here it lies above the conduction edge, so charge −2 is at best metastable."]}], "vertical_levels": [{"from_charge": "+2", "to_charge": "+1", "above_valence_edge_in_hse06_ev": 2.49, "below_conduction_edge_in_hse06_ev": 2.81}, {"from_charge": "+1", "to_charge": "+2", "above_valence_edge_in_hse06_ev": 0.04, "below_conduction_edge_in_hse06_ev": 5.27}, {"from_charge": "+1", "to_charge": "0", "above_valence_edge_in_hse06_ev": 3.7, "below_conduction_edge_in_hse06_ev": 1.61}, {"from_charge": "0", "to_charge": "+1", "above_valence_edge_in_hse06_ev": 1.3, "below_conduction_edge_in_hse06_ev": 4.0}, {"from_charge": "0", "to_charge": "−1", "above_valence_edge_in_hse06_ev": 5.16, "below_conduction_edge_in_hse06_ev": 0.14}, {"from_charge": "−1", "to_charge": "0", "above_valence_edge_in_hse06_ev": 3.24, "below_conduction_edge_in_hse06_ev": 2.07}, {"from_charge": "−2", "to_charge": "−1", "above_valence_edge_in_hse06_ev": 4.53, "below_conduction_edge_in_hse06_ev": 0.78}], "u_by_charge_in_hse06_ev": {"+1": 1.31, "0": 1.84, "−1": 1.65}, "states_in_hse06": [{"charge": "+2", "unpaired_electrons": 2, "carriers": "on or beside the defect", "lowest_of_the_charges_tried_at_fermi_levels": "below 1.04 eV", "formation_energy_in_r2scan_ev": 1.87, "correction_included_in_hse06_ev": 1.22, "bonds_of_the_added_Ru": "O at 1.67, O at 1.79, O at 1.82, O at 1.82, O at 2.25 Å", "atoms_with_most_spin": [{"atom": "Ru108", "spin": 1.14}, {"atom": "O36", "spin": 0.34, "from_the_added_atom_angstrom": 1.7, "bonds": "Ru at 1.67 Å"}, {"atom": "O79", "spin": 0.19, "from_the_added_atom_angstrom": 1.8, "bonds": "Ru at 1.79, Ge at 1.83 Å"}, {"atom": "O95", "spin": 0.18, "from_the_added_atom_angstrom": 1.8, "bonds": "Ge at 1.77, Ru at 1.82 Å"}], "other_minima": [{"uncorrected_energy_over_this_in_hse06_ev": 0.13, "unpaired_electrons": 0}], "unpaired_electrons_tried_in_either_method": [0, 2], "starts": {"HSE06": 5, "r²SCAN": 23}, "largest_force_ev_per_angstrom": 0.018, "relaxed_positions_of_atoms_that_moved_over_0.15_angstrom": {"Ge1": [6.91, 2.5, 6.92], "Ge6": [8.26, 8.15, 7.31], "Ge16": [11.86, 3.42, 0.39], "Ge23": [4.75, 1.3, 11.18], "Ge29": [7.61, 5.11, 8.64], "Ge31": [5.21, 11.56, 1.4], "Ge34": [10.61, 4.3, 7.64], "O39": [-1.25, 2.68, 8.75], "O41": [6.85, 3.95, 2.58], "O42": [7.3, 3.25, 5.2], "O43": [4.45, 12.15, 2.84], "O44": [6.63, 4.0, 7.7], "O45": [5.1, 12.73, 0.13], "O50": [9.8, 2.4, 3.91], "O51": [0.36, 9.5, 6.77], "O53": [7.96, 8.18, 3.0], "O55": [7.48, 8.6, 5.83], "O56": [11.29, 11.34, -0.82], "O59": [2.45, 3.63, 3.97], "O60": [3.19, 2.04, 11.04], "O61": [9.32, 4.55, 8.85], "O62": [4.34, 10.15, 0.9], "O69": [5.62, 1.11, 9.69], "O72": [2.77, 10.88, 7.08], "O77": [4.95, 4.58, 4.6], "O78": [6.86, 11.14, 1.78], "O79": [9.82, 3.05, 11.31], "O81": [3.45, 10.69, 9.86], "O83": [9.98, 8.06, 7.08], "O87": [2.08, 5.21, 6.25], "O89": [7.61, 6.59, 7.8], "O90": [7.11, 5.0, 10.27], "O92": [10.56, 5.0, 3.16], "O94": [1.06, 11.65, 1.79], "O95": [-2.08, 0.76, 10.42], "O100": [12.03, 5.21, 7.84], "O105": [7.88, 10.42, 11.09], "O106": [5.71, 1.3, 6.92], "Ru108": [9.54, 2.45, 9.64]}}, {"charge": "+1", "unpaired_electrons": 1, "carriers": "on or beside the defect", "lowest_of_the_charges_tried_at_fermi_levels": "above 1.04 eV and below 2.35 eV", "formation_energy_in_r2scan_ev": 2.34, "correction_included_in_hse06_ev": 0.34, "bonds_of_the_added_Ru": "O at 1.78, O at 1.81, O at 1.81, O at 1.86, O at 2.20 Å", "atoms_with_most_spin": [{"atom": "Ru108", "spin": 0.65}, {"atom": "O95", "spin": 0.12, "from_the_added_atom_angstrom": 1.9, "bonds": "Ge at 1.75, Ru at 1.86 Å"}, {"atom": "O36", "spin": 0.11, "from_the_added_atom_angstrom": 1.8, "bonds": "Ru at 1.78, Ge at 1.81 Å"}], "other_minima": [{"uncorrected_energy_over_this_in_hse06_ev": 0.08, "unpaired_electrons": 1}, {"uncorrected_energy_over_this_in_hse06_ev": 0.21, "unpaired_electrons": 3}, {"uncorrected_energy_over_this_in_hse06_ev": 0.42, "unpaired_electrons": 1}], "unpaired_electrons_tried_in_either_method": [1, 3], "starts": {"HSE06": 5, "r²SCAN": 18}, "largest_force_ev_per_angstrom": 0.015, "relaxed_positions_of_atoms_that_moved_over_0.15_angstrom": {"Ge1": [7.24, 2.18, 7.5], "Ge6": [8.21, 8.1, 7.27], "Ge16": [11.87, 3.43, 0.38], "Ge17": [8.95, 2.93, 5.26], "Ge28": [11.22, 3.45, 3.47], "Ge29": [7.61, 5.05, 8.58], "Ge34": [10.58, 4.27, 7.53], "O36": [8.0, 1.88, 9.12], "O39": [-1.15, 2.69, 8.69], "O44": [6.77, 3.86, 7.63], "O45": [4.93, 12.72, 0.23], "O48": [9.79, 4.31, 6.0], "O49": [8.19, 7.49, 10.85], "O50": [9.83, 2.44, 3.86], "O55": [7.41, 8.62, 5.82], "O61": [9.3, 4.48, 8.78], "O64": [5.31, 11.52, 8.13], "O69": [5.63, 0.96, 9.8], "O79": [9.9, 3.17, 11.2], "O81": [3.44, 10.62, 9.97], "O82": [7.92, 9.22, 8.56], "O87": [2.08, 5.23, 6.29], "O89": [7.54, 6.55, 7.76], "O90": [7.1, 4.94, 10.22], "O92": [10.6, 5.05, 3.16], "O94": [1.1, 11.65, 1.88], "O95": [-1.75, 0.8, 10.42], "O97": [8.64, 1.77, 6.53], "O100": [11.95, 5.27, 7.79], "O102": [9.02, 12.64, 0.5], "O105": [7.85, 10.37, 11.06], "O106": [5.97, 1.1, 7.12], "Ru108": [9.63, 2.46, 9.57]}}, {"charge": "0", "unpaired_electrons": 2, "carriers": "on or beside the defect", "lowest_of_the_charges_tried_at_fermi_levels": "above 2.35 eV and below 4.19 eV", "formation_energy_in_r2scan_ev": 3.97, "bonds_of_the_added_Ru": "O at 1.86, O at 1.88, O at 1.90, O at 1.90, O at 2.46 Å", "atoms_with_most_spin": [{"atom": "Ru108", "spin": 1.46}, {"atom": "O36", "spin": 0.21, "from_the_added_atom_angstrom": 1.9, "bonds": "Ge at 1.73, Ru at 1.86 Å"}, {"atom": "O79", "spin": 0.16, "from_the_added_atom_angstrom": 1.9, "bonds": "Ge at 1.76, Ru at 1.88 Å"}], "other_minima": [{"uncorrected_energy_over_this_in_hse06_ev": 0.02, "unpaired_electrons": 0}, {"uncorrected_energy_over_this_in_hse06_ev": 0.22, "unpaired_electrons": 4}, {"uncorrected_energy_over_this_in_hse06_ev": 0.35, "unpaired_electrons": 0}, {"uncorrected_energy_over_this_in_hse06_ev": 0.53, "unpaired_electrons": 2}, {"uncorrected_energy_over_this_in_hse06_ev": 0.89, "unpaired_electrons": 4}], "unpaired_electrons_tried_in_either_method": [0, 2, 4], "starts": {"HSE06": 6, "r²SCAN": 28}, "largest_force_ev_per_angstrom": 0.021, "relaxed_positions_of_atoms_that_moved_over_0.15_angstrom": {"Ge1": [7.01, 2.31, 7.36], "Ge3": [5.74, 2.91, 2.11], "Ge5": [9.55, 8.81, 2.7], "Ge7": [3.86, 7.59, 4.72], "Ge8": [7.08, 4.71, 4.13], "Ge10": [3.85, 0.55, 3.33], "Ge15": [4.05, 4.7, 3.66], "Ge16": [11.79, 3.48, 0.4], "Ge17": [9.22, 2.87, 5.46], "Ge18": [10.56, 12.98, -0.32], "Ge19": [7.51, 6.0, 11.2], "Ge22": [1.84, 1.32, 7.8], "Ge24": [10.34, 5.87, 1.52], "Ge27": [4.88, 0.33, 8.39], "Ge28": [11.23, 3.53, 3.42], "Ge29": [7.77, 5.22, 8.19], "Ge34": [10.71, 4.21, 7.94], "Ge35": [6.87, 8.03, 4.14], "O36": [7.91, 2.0, 8.81], "O37": [2.57, 1.05, 2.23], "O38": [5.79, 6.17, 11.49], "O39": [-1.42, 3.63, 10.01], "O41": [7.2, 3.6, 2.77], "O42": [8.4, 4.41, 5.22], "O43": [4.5, 11.97, 3.03], "O44": [6.72, 4.05, 7.44], "O46": [6.08, 2.29, 0.53], "O48": [10.38, 2.97, 6.76], "O49": [8.23, 7.48, 10.6], "O50": [9.98, 2.42, 3.97], "O52": [3.15, 0.4, 8.45], "O53": [7.81, 8.78, 2.88], "O56": [11.36, 11.49, -0.81], "O57": [2.48, 8.58, 5.1], "O58": [0.25, 3.68, 5.29], "O59": [2.87, 3.55, 4.21], "O61": [9.43, 5.37, 7.72], "O63": [5.19, 8.43, 3.96], "O65": [12.19, 3.05, 2.07], "O66": [4.54, 4.19, 2.06], "O68": [3.39, 6.32, 3.61], "O69": [5.52, 0.82, 9.93], "O70": [11.61, 5.26, 0.47], "O71": [0.72, 2.98, 11.72], "O74": [4.45, 6.84, 6.19], "O77": [5.44, 4.54, 4.72], "O78": [6.91, 11.35, 1.66], "O79": [9.66, 3.01, 11.88], "O81": [3.5, 10.65, 9.93], "O82": [7.77, 9.4, 8.48], "O85": [9.68, 10.33, 1.86], "O87": [2.19, 5.33, 6.27], "O90": [7.8, 4.77, 9.93], "O91": [11.65, 13.84, 0.77], "O92": [10.47, 5.07, 3.07], "O93": [1.34, 11.12, 4.81], "O95": [-2.01, 1.06, 10.53], "O96": [11.74, 6.74, 5.67], "O97": [7.93, 1.81, 5.96], "O98": [5.18, 1.67, 3.22], "O102": [9.06, 12.69, 0.52], "O103": [3.13, 0.4, 4.93], "O104": [7.29, 6.39, 3.76], "O105": [7.9, 10.33, 11.08], "O106": [5.54, 1.42, 7.21], "O107": [10.36, 7.59, 1.75], "Ru108": [9.02, 2.65, 10.15]}}, {"charge": "−1", "unpaired_electrons": 1, "carriers": "on or beside the defect", "lowest_of_the_charges_tried_at_fermi_levels": "above 4.19 eV", "formation_energy_in_r2scan_ev": 7.38, "correction_included_in_hse06_ev": 0.22, "bonds_of_the_added_Ru": "O at 1.92, O at 1.93, O at 1.93, O at 1.99, O at 2.50 Å", "atoms_with_most_spin": [{"atom": "Ru108", "spin": 0.79}], "other_minima": [{"uncorrected_energy_over_this_in_hse06_ev": 0.06, "unpaired_electrons": 3}, {"uncorrected_energy_over_this_in_hse06_ev": 0.35, "unpaired_electrons": 1}, {"uncorrected_energy_over_this_in_hse06_ev": 0.8, "unpaired_electrons": 5}], "unpaired_electrons_tried_in_either_method": [1, 3, 5], "starts": {"HSE06": 4, "r²SCAN": 22}, "largest_force_ev_per_angstrom": 0.024, "relaxed_positions_of_atoms_that_moved_over_0.15_angstrom": {"Ge1": [7.04, 2.26, 7.37], "Ge3": [5.77, 2.88, 2.13], "Ge5": [9.54, 8.8, 2.72], "Ge8": [7.13, 4.68, 4.17], "Ge10": [3.87, 0.53, 3.35], "Ge15": [4.09, 4.68, 3.69], "Ge16": [11.74, 3.52, 0.26], "Ge17": [9.3, 2.91, 5.53], "Ge18": [10.56, 13.0, -0.34], "Ge19": [7.48, 5.98, 11.22], "Ge22": [1.82, 1.31, 7.8], "Ge24": [10.33, 5.87, 1.5], "Ge27": [4.88, 0.34, 8.36], "Ge28": [11.24, 3.54, 3.36], "Ge29": [7.79, 5.16, 8.23], "Ge34": [10.74, 4.17, 8.13], "Ge35": [6.88, 8.0, 4.17], "O36": [7.8, 1.85, 8.83], "O37": [2.6, 1.07, 2.25], "O38": [5.76, 6.19, 11.54], "O39": [-1.37, 3.7, 10.22], "O40": [10.3, 8.82, 4.28], "O41": [7.23, 3.57, 2.81], "O42": [8.47, 4.45, 5.24], "O43": [4.52, 11.96, 3.05], "O44": [6.77, 4.02, 7.42], "O46": [6.08, 2.27, 0.54], "O48": [10.44, 2.99, 6.86], "O49": [8.21, 7.46, 10.62], "O50": [10.02, 2.45, 4.01], "O52": [3.15, 0.39, 8.42], "O53": [7.8, 8.76, 2.91], "O56": [11.36, 11.47, -0.76], "O57": [2.49, 8.57, 5.11], "O58": [0.25, 3.72, 5.24], "O59": [2.91, 3.54, 4.24], "O61": [9.46, 5.34, 7.83], "O63": [5.2, 8.43, 4.0], "O65": [12.18, 3.11, 1.99], "O66": [4.58, 4.18, 2.1], "O68": [3.43, 6.3, 3.64], "O69": [5.49, 0.76, 9.93], "O70": [11.6, 5.32, 0.43], "O71": [0.78, 2.98, 11.78], "O75": [2.43, 2.64, 6.87], "O77": [5.48, 4.52, 4.76], "O78": [6.92, 11.33, 1.66], "O79": [9.65, 2.95, 11.92], "O82": [7.78, 9.37, 8.5], "O85": [9.67, 10.34, 1.91], "O87": [2.19, 5.32, 6.31], "O90": [7.71, 4.75, 9.97], "O91": [11.68, 13.82, 0.77], "O92": [10.46, 5.09, 3.06], "O93": [1.34, 11.1, 4.82], "O95": [-1.98, 1.03, 10.5], "O96": [11.76, 6.71, 5.7], "O97": [7.99, 1.84, 5.94], "O98": [5.2, 1.65, 3.24], "O100": [12.26, 5.02, 7.94], "O102": [9.08, 12.68, 0.54], "O103": [3.14, 0.37, 4.94], "O104": [7.26, 6.36, 3.76], "O105": [7.92, 10.31, 11.11], "O106": [5.53, 1.41, 7.16], "O107": [10.35, 7.61, 1.74], "Ru108": [8.98, 2.59, 10.15]}}, {"charge": "−2", "unpaired_electrons": 0, "carriers": "on or beside the defect", "formation_energy_in_r2scan_ev": 12.14, "correction_included_in_hse06_ev": 0.96, "bonds_of_the_added_Ru": "O at 1.94, O at 1.96, O at 2.00, O at 2.07, O at 2.44 Å", "other_minima": [{"uncorrected_energy_over_this_in_hse06_ev": 0.09, "unpaired_electrons": 0}, {"uncorrected_energy_over_this_in_hse06_ev": 0.52, "unpaired_electrons": 4, "carriers": "some away from the defect"}], "unpaired_electrons_tried_in_either_method": [0, 2, 4], "starts": {"HSE06": 3, "r²SCAN": 16}, "largest_force_ev_per_angstrom": 0.022, "relaxed_positions_of_atoms_that_moved_over_0.15_angstrom": {"Ge1": [7.15, 2.19, 7.46], "Ge3": [5.78, 2.91, 2.13], "Ge5": [9.53, 8.88, 2.72], "Ge8": [7.14, 4.7, 4.18], "Ge9": [0.9, 6.1, 7.24], "Ge10": [3.88, 0.55, 3.34], "Ge11": [1.46, 1.74, 10.83], "Ge15": [4.1, 4.71, 3.69], "Ge16": [11.7, 3.6, 0.14], "Ge17": [9.32, 2.92, 5.54], "Ge18": [10.61, 13.11, -0.46], "Ge19": [7.51, 5.99, 11.23], "Ge20": [8.51, 11.19, 0.81], "Ge22": [1.84, 1.35, 7.8], "Ge24": [10.33, 5.93, 1.54], "Ge27": [4.91, 0.33, 8.36], "Ge28": [11.2, 3.57, 3.31], "Ge29": [7.87, 5.12, 8.24], "Ge34": [10.67, 4.08, 8.24], "Ge35": [6.88, 8.01, 4.17], "O36": [7.97, 1.66, 8.84], "O37": [2.61, 1.09, 2.26], "O38": [5.77, 6.2, 11.52], "O39": [-1.08, 3.95, 10.44], "O41": [7.24, 3.59, 2.82], "O42": [8.45, 4.46, 5.29], "O43": [4.56, 11.99, 3.04], "O44": [6.82, 3.94, 7.51], "O46": [6.08, 2.31, 0.54], "O48": [10.53, 3.03, 6.79], "O49": [8.22, 7.48, 10.62], "O50": [9.98, 2.49, 3.98], "O52": [3.18, 0.41, 8.4], "O53": [7.78, 8.82, 2.93], "O54": [0.95, 1.94, 9.15], "O55": [7.34, 8.6, 5.74], "O56": [11.39, 11.53, -0.8], "O58": [0.26, 3.69, 5.16], "O59": [2.93, 3.55, 4.23], "O61": [9.53, 5.39, 7.86], "O63": [5.19, 8.42, 4.01], "O65": [12.08, 3.15, 1.91], "O66": [4.6, 4.22, 2.1], "O68": [3.42, 6.32, 3.65], "O70": [11.6, 5.4, 0.48], "O71": [0.82, 2.91, 11.91], "O75": [2.44, 2.65, 6.84], "O76": [0.41, 13.55, 3.97], "O77": [5.49, 4.57, 4.76], "O78": [6.97, 11.43, 1.59], "O79": [9.58, 3.03, 11.8], "O82": [7.76, 9.34, 8.48], "O85": [9.66, 10.41, 1.89], "O87": [2.14, 5.33, 6.27], "O89": [7.22, 6.7, 7.83], "O90": [7.77, 4.77, 10.0], "O91": [11.63, 13.81, 0.82], "O92": [10.43, 5.15, 3.1], "O93": [1.34, 11.13, 4.82], "O95": [-1.71, 1.16, 10.4], "O96": [11.74, 6.74, 5.66], "O97": [8.04, 1.83, 5.98], "O98": [5.21, 1.68, 3.24], "O100": [12.22, 4.94, 7.91], "O101": [1.81, 13.0, -0.63], "O102": [9.09, 12.75, 0.35], "O103": [3.17, 0.37, 4.94], "O104": [7.3, 6.38, 3.75], "O105": [7.93, 10.31, 11.07], "O106": [5.62, 1.37, 7.18], "O107": [10.34, 7.67, 1.77], "Ru108": [9.17, 2.77, 9.91]}}]}